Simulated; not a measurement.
{"formula": "Sr2CaWO6", "space_group": "I4/m", "property": "lattice thermal conductivity", "of": {"temperature_K": 300}, "method": {"name": "harmonic phonons by finite displacements in r²SCAN", "program": "Our DFT code for the forces and phonopy 4.13 for the interpolation, with our own scripts for the force constants and sums", "known_error": "In our tests of r²SCAN, 11 of 136 crystals with a measured structure had an imaginary mode, and in 7 crystals whose lowest mode was at 20i to 73i cm⁻¹, VASP's lay within 9 cm⁻¹ of it."}, "notes": ["The values leave out spin–orbit coupling.", "The remaining notes are on the crystal's structure and ground state.", "A real form can lie above another if it is made at high pressure or temperature. DFT can also misrank two forms, as r²SCAN puts rutile above anatase, and hcp Co above bcc.", "In a wide-gap oxide of Ti, V, Nb, Ta, Mo or W, the gap in r²SCAN is typically 0 to 15% below the measured edge of absorption, by our tests."], "caution": "Some of these results are doubtful; see the notes after them.", "structure": {"cell": {"a": 5.754, "c": 8.355}, "sites": [["Sr", "4d", 0, 0.5, 0.25], ["Ca", "2a", 0, 0, 0], ["W", "2b", 0, 0, 0.5], ["O", "4e", 0, 0, 0.2694], ["O", "8h", 0.2091, 0.3366, 0]], "relaxed_in": "r²SCAN", "starting_structure": "a calculated one from the Materials Project"}, "values": {"conductivity_W_per_m_K": null}, "ground_state": {"method": "r²SCAN", "program": "our DFT code", "energy_above_hull_meV_per_atom": 17, "magnetic_order": "none"}, "notes_on_the_results": {"notes": ["No conductivity was calculated, since the Boltzmann equation needs every phonon to be real.", "There are imaginary modes at 2 of the 4 wavevectors that were calculated. The lowest calculated mode is 85i cm⁻¹ at Γ. It has 83% of its kinetic energy on O and 17% on Sr. O moves furthest. So the crystal would distort at 0 K, unless zero-point motion prevents it. Heat can make such a structure stable, which harmonic phonons can't show.", "The remaining notes are on the crystal's structure and ground state.", "The crystal lies 17 meV per atom above another structure of this formula, a measured one (COD 2104688) in space group P2_1/c."]}, "run_times": {"this_property": ["Our DFT code, r²SCAN single point, 47 runs: from 8 s (10 atoms, 4×4×4 k-mesh) to 26 s (20 atoms, 32 k-points) on 4 vCPUs (AMD EPYC), summing to 16 min.", "Our DFT code, r²SCAN DFPT permittivity and Born charges with their ground state (10 atoms, 4×4×4 k-mesh, further k-points of its own for the field's response): 8 s on 16 vCPUs (AMD EPYC).", "phonopy, phonon spectrum and thermal properties from given force constants (10 atoms): 6 s on 4 vCPUs (Intel Xeon).", "phonopy, phonon density of states from given force constants (10 atoms): 3 s on 4 vCPUs (Intel Xeon).", "Together these used 67 vCPU-minutes."]}}